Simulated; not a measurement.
{"formula": "Cu2NiCr3Se8", "space_group": "R-3m", "property": "relaxed structure and formation energy", "method": {"name": "r²SCAN", "program": "dft", "known_error": "On magnetic metals in our tests, it missed measured formation enthalpies by 0.08 eV per atom and volumes by 2% on average. Its competing phases and elements may have used any of our builds. Put on one zero, their energies agreed within 0.13 meV per atom in nine of ten, but about one magnetic run in fifty ended in another state."}, "notes": ["A learned potential took the relaxation's first steps, and DFT finished it. No distortion of lower symmetry was looked for, except any that an order of spins or orbitals brings, so the crystal may be unstable against one.", "The hull is built from a list of measured and predicted phases of these elements, in the same method. Most of those were relaxed by a learned potential and then loosely by DFT, which in a few left the potential's cell as it was.", "In our tests the cohesive energies of 22 transition metals missed by 0.4 eV per atom on average, and a compound carries its elements' errors in proportion.", "The states at the Fermi level are averaged over about 0.1 eV.", "A label such as Se1 counts that element's sites, in the structure's order.", "Our list of phases has no other structure of this formula, so none was compared.", "The relaxed crystal is itself among the listed phases, one from the Materials Project.", "Without a U, r²SCAN can turn an insulating sulfide or selenide with moments into a metal, as r²SCAN did GaV₄S₈ in our tests, though most such metals had no gap in HSE06 either.", "r²SCAN can give a metal moments that are too large, or that the real one lacks, and can choose the wrong order."], "caution": "Some of these results are doubtful; see the notes after them.", "structure": {"cell": {"a": 7.251, "c": 18.037}, "sites": [["Cu", "6c", 0, 0, 0.3732], ["Ni", "3a", 0, 0, 0], ["Cr", "9d", 0.5, 0, 0.5], ["Se", "6c", 0, 0, 0.2422], ["Se", "18h", 0.1545, 0.8455, 0.0836]], "relaxed_in": "r²SCAN", "before_relaxation": {"source": "a calculated one from the Materials Project", "space_group": "R-3m", "cell": {"a": 7.29, "c": 17.95}, "sites": [["Cu", "6c", 0, 0, 0.375], ["Ni", "3a", 0, 0, 0], ["Cr", "9d", 0.5, 0, 0.5], ["Se", "6c", 0, 0, 0.2421], ["Se", "18h", 0.1552, 0.8448, 0.0856]]}}, "values": {"formation_energy_eV_per_atom": -0.604, "energy_above_hull_meV_per_atom": 13, "cohesive_energy_eV_per_atom": 3.68, "band_gap_eV": 0.0, "states_at_fermi_level_per_eV_per_atom": 0.31, "unenhanced_sommerfeld_coefficient_mJ_per_K2_per_mol_of_atoms": 0.72, "density_g_per_cm3": 5.91, "volume_Å3_per_atom": 19.55, "magnetic_order": "antiferromagnetic", "kind_of_order_is_decided_in_this_method": false, "net_moment_μB_per_formula_unit": 0.0, "dimensions_of_bonding": 3, "is_polar": false, "nearest_neighbours_Å": {"Cu–Se": 2.36, "Ni–Se": 2.46, "Cr–Se": 2.5}, "neighbours": {"Cu": "4 Se (1 at 2.36 and 3 at 2.38 Å) [CuSe₄ tetrahedron]", "Ni": "6 Se at 2.46 Å [NiSe₆ octahedron, angles 86 to 94°]", "Cr": "6 Se (2 at 2.50 and 4 at 2.52 Å) [CrSe₆ octahedron, angles 84 to 96°]", "Se1": "1 Cu at 2.36 Å and 3 Cr at 2.50 Å", "Se2": "1 Cu at 2.38 Å, 1 Ni at 2.46 Å and 2 Cr at 2.52 Å"}, "shortest_distances_of_other_pairs_Å": {"Cr–Cr": 3.63, "Ni–Cr": 3.66}, "lowest_mixture_of_other_formulas": [{"formula": "CuCr2Se4", "space_group": "Fd-3m", "share_of_atoms": 0.75, "formation_energy_eV_per_atom": -0.709, "structure_is_from": "the Materials Project"}, {"formula": "CuNi2Se4", "space_group": "Fd-3m", "share_of_atoms": 0.25, "formation_energy_eV_per_atom": -0.337, "structure_is_from": "Alexandria"}], "energy_above_that_mixture_meV_per_atom": 13}, "notes_on_the_results": {"notes": ["Through its 4 Se, Cu shares corners with 3 Ni and 9 Cr. Through its 6 Se, Ni shares edges with 6 Cr, and corners with 6 Cu. Through its 6 Se, Cr shares edges with 2 Ni and 4 Cr, and corners with 6 Cu.", "The formation energy is relative to fcc Cu, ferromagnetic fcc Ni, antiferromagnetic bcc Cr and trigonal Se.", "The magnetic order is undecided, since the lowest states are too close to rank with confidence."]}, "run_times": {"relaxation_and_ground_state": ["The learned potential PET-OMat, first guess at the structure, which DFT may not use (14 atoms): 8 s on 4 vCPUs (Intel Xeon).", "r²SCAN single point, 4 runs (14 atoms): from 12 s (50 k-points, spin-polarised) to 92 s (400 k-points, spin-polarised) on 4 vCPUs, summing to 3.0 min.", "r²SCAN single point, 10 runs (spin-polarised): from 16 s (14 atoms, 6×6×6 k-mesh, light settings) to 1.7 min (28 atoms, 108 k-points, light settings) on 16 vCPUs (AMD EPYC), summing to 7.3 min.", "r²SCAN relaxation (14 atoms, 196 k-points, spin-polarised, 5 steps): 26 s on 16 vCPUs (AMD EPYC).", "r²SCAN single point with band energies (28 atoms, 200 k-points, bands at 68 k-points, spin-polarised): 76 s on 16 vCPUs (AMD EPYC).", "Together these used 2.6 vCPU-hours."]}}